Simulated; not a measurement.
{"formula": "TiH2S", "space_group": "R3m", "property": "relaxed structure and formation energy", "method": {"name": "r²SCAN", "program": "dft", "known_error": "On compounds other than oxides and halides in our tests, it missed measured formation enthalpies by 0.06 eV per atom and volumes by 1.6% on average. Its competing phases and elements may have used any of our builds. Put on one zero, their energies agreed within 0.13 meV per atom in nine of ten, but about one magnetic run in fifty ended in another state."}, "notes": ["A learned potential took the relaxation's first steps, and DFT finished it. No distortion of lower symmetry was looked for, except any that an order of spins or orbitals brings, so the crystal may be unstable against one.", "The hull is built from a list of measured and predicted phases of these elements, in the same method. Most of those were relaxed by a learned potential and then loosely by DFT, which in a few left the potential's cell as it was.", "In our tests the cohesive energies of 22 transition metals missed by 0.4 eV per atom on average, and a compound carries its elements' errors in proportion.", "The states at the Fermi level are averaged over about 0.1 eV.", "The formation energy leaves out zero-point energy, which matters with so much hydrogen.", "A label such as H1 counts that element's sites, in the structure's order.", "The formation energy is relative to ω-Ti (lower in r²SCAN than its usual form), H₂ molecules and orthorhombic S₈.", "Our list of phases has no other structure of this formula, so none was compared."], "structure": {"cell": {"a": 3.209, "c": 12.525}, "sites": [["Ti", "3a", 0, 0, 0], ["H", "3a", 0, 0, 0.3042], ["H", "3a", 0, 0, 0.6056], ["S", "3a", 0, 0, 0.794]], "relaxed_in": "r²SCAN", "before_relaxation": {"source": "a guess, made by putting other elements into a known structure and scaling its cell", "space_group": "R3m", "cell": {"a": 3.278, "c": 12.454}, "sites": [["Ti", "3a", 0, 0, 0], ["H", "3a", 0, 0, 0.3075], ["H", "3a", 0, 0, 0.6054], ["S", "3a", 0, 0, 0.7959]]}}, "values": {"formation_energy_eV_per_atom": -0.768, "energy_above_hull_meV_per_atom": 61, "cohesive_energy_eV_per_atom": 3.85, "band_gap_eV": 0.0, "states_at_fermi_level_per_eV_per_atom": 0.1, "unenhanced_sommerfeld_coefficient_mJ_per_K2_per_mol_of_atoms": 0.23, "density_g_per_cm3": 3.66, "volume_Å3_per_atom": 9.31, "magnetic_order": "none", "dimensions_of_bonding": 3, "is_polar": true, "nearest_neighbours_Å": {"Ti–H": 1.89, "H–H": 1.9, "H–S": 2.36}, "neighbours": {"Ti": "6 H (3 at 1.89 and 3 at 2.00 Å) and 4 S (3 at 2.44 and 1 at 2.58 Å)", "H1": "3 Ti at 1.89 Å", "H2": "3 H at 1.90 Å and 3 Ti at 2.00 Å", "S": "1 H at 2.36 Å and 4 Ti (3 at 2.44 and 1 at 2.58 Å)"}, "shortest_distances_of_other_pairs_Å": {"Ti–Ti": 3.21}, "lowest_mixture_of_other_formulas": [{"formula": "Ti3S4", "space_group": "P6_3/m", "share_of_atoms": 0.438, "formation_energy_eV_per_atom": -1.663, "structure_is_by_analogy": true}, {"formula": "H2", "share_of_atoms": 0.375}, {"formula": "TiH2", "space_group": "I4/mmm", "share_of_atoms": 0.188, "formation_energy_eV_per_atom": -0.544, "structure_is_from": "the Materials Project"}], "energy_above_that_mixture_meV_per_atom": 61}, "notes_on_the_results": {"notes": ["Through its 6 H and 4 S, Ti shares faces with 6 Ti, and corners with 6 Ti.", "No lower state came from starting with parallel spins.", "It has no gap, as the valence and conduction bands overlap, by at least 0.45 eV."]}, "run_times": {"relaxation_and_ground_state": ["The learned potential PET-MAD, first guess at the structure, which DFT may not use (4 atoms): 13 s on 4 vCPUs (AMD EPYC).", "r²SCAN single point, 4 runs (4 atoms): from 4 s (1,024 k-points, light settings) to 13 s (245 k-points, spin-polarised) on 4 vCPUs (Intel Xeon), summing to 29 s.", "r²SCAN relaxation (4 atoms, 1,323 k-points, 7 steps): 17 s on 4 vCPUs (Intel Xeon).", "r²SCAN relaxation (4 atoms, 6,912 k-points, 3 steps): 10 s on 16 vCPUs (Intel Xeon).", "r²SCAN single point with band energies, 2 runs (4 atoms, 1,372 k-points): 6 s (bands at 22 k-points) and 16 s (bands at 550 k-points) on 4 vCPUs (Intel Xeon).", "r²SCAN single point with band energies (4 atoms, 1,372 k-points, bands at 1,888 k-points): 9 s on 16 vCPUs (Intel Xeon).", "Together these used 10 vCPU-minutes."]}}